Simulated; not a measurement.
{"formula": "La3YRu2", "space_group": "C2/m", "property": "Bader charges", "method": {"name": "r²SCAN, with Bader's analysis of the density", "program": "our DFT code", "known_error": "In our tests on over 100 crystals, our DFT code's and VASP's mean charges of an element differed by 0.01 e in the median, and by about 0.3 e at most, in perchlorates, where our DFT code's match a calculation with all the electrons."}, "notes": ["Sites are numbered by element in the order of the structure's list, and are given only where an element's atoms differ by 0.05 e or more.", "A Bader charge is not an oxidation state: in a salt it's usually smaller, and in an alloy it also counts how the atoms share the space.", "Our own script averages the atoms' charges, and gives any maximum of the density on a bond between two like atoms of a non-metal or metalloid to those atoms.", "Electrons between the atoms, as in an electride, count as an atom's unless the density has a maximum there."], "structure": {"cell": {"a": 18.365, "b": 4.371, "c": 8.942, "beta": 105.7}, "sites": [["La", "4i", 0.0609, 0, 0.2024], ["La", "4i", 0.1893, 0, 0.5771], ["La", "4i", 0.3211, 0, 0.9598], ["Y", "4i", 0.4401, 0, 0.3254], ["Ru", "4i", 0.1279, 0, 0.8844], ["Ru", "4i", 0.3826, 0, 0.6171]], "relaxed_in": "r²SCAN", "starting_structure": "a calculated one from the Alexandria database"}, "values": {"mean_charges_e": {"La": 1.0, "Y": 1.38, "Ru": -2.19}, "charges_of_unlike_sites_e": {"La1": 1.01, "La2": 1.06, "La3": 0.94}, "mean_basin_volumes_Å3": {"La": 27.1, "Y": 19.4, "Ru": 36.0}}, "ground_state": {"method": "r²SCAN", "program": "our DFT code", "energy_above_hull_meV_per_atom": 83, "magnetic_order": "none"}, "run_times": {"this_property": ["Our DFT code, r²SCAN single point with Bader charges (12 atoms, 288 k-points): 25 s on 16 vCPUs (AMD EPYC)."]}}